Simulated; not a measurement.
{"material": "amorphous SiO₂/largely crystalline HfO₂ with an oxide layer of 75% Ge and 25% Be", "family": "dipole layers between amorphous silica and largely crystalline hafnia", "design": {"dopant": "Ge", "codopant": "Be", "share": 25}, "added_cations_1e14_per_cm2": {"Be": 1.81, "Ge": 5.44}, "method": "Learned potentials made this structure. NEP89 quenched the two films, and PET-MAD relaxed them, and then, with every mass set to 25 u, melted the middle of the stack at 5000 K, held it at 3200 K for 4.5 ps, cooled it to 1400 K in 9 ps and then to 100 K, and relaxed it. r²SCAN at 500 eV (PAW, Γ point, dipole correction) then relaxed it for up to 12 steps, towards 0.12 eV/Å. Atoms tagged 0 stayed where the potentials put them, and those tagged 2 moved as one body. The undoped stacks' and crystalline oxides' values were calculated beforehand in the DFT code, with the same PAW files. A threshold shift is the vacuum step of a blank, which is the same stack with a layer of HfO₂, less this stack's.", "check_against_measurements": "This method missed its check: for six elements, differences between mean shifts were 0.32 V off, where 0.25 was allowed and predicting no change gives 0.44. That supports a large change's direction, and not its size. The other quantities are unchecked. No measured shift was compared for Be. No measured shift was compared for Ge.", "limits": "There is no silicon channel, gate metal or fixed charge, and the layer was put at the interface by hand. The potentials have no explicit long-range electrostatics. PET-MAD's energies favour large dipoles more than r²SCAN's do, so it probably exaggerates differences between layers. The slab's free faces can set its gap. The melt's height is fixed by an assumed volume for each oxide, which the added thickness mostly repeats.", "note": "This is one small glass. Its step scatters from glass to glass by 0.6 to 1.2 V, depending on the layer, so only the mean of many is a prediction. A state's shares are as the DFT code divides it among the atoms, and another division would give other shares.", "zero_of_the_shifts": "The blank only adds HfO₂ to HfO₂, which should shift nothing, yet its vacuum step lies 0.26 ± 0.05 V from that of the stack with no layer, for an unknown cause. So the zero of these shifts is unsure by about that much, and those from the blank were mostly more negative than the measured ones. This layer's mean shift is negative from the blank and positive from the stack with no layer, so the calculation doesn't show which way it moves a threshold.", "threshold_shift_of_all_cells_V": {"mean": -0.013, "standard_error": 0.083, "cells": 125, "mean_from_the_stack_with_no_layer": 0.26}, "r2SCAN": {"vacuum_step_hafnia_less_silica_eV": -2.19, "slab_gap_eV": 3.969, "highest_filled_state_shares": {"O": 0.96, "Si": 0.03, "Hf": 0.01, "Be": 0.0, "Ge": 0.01}, "lowest_empty_state_shares": {"O": 0.4, "Si": 0.0, "Hf": 0.6, "Be": 0.0, "Ge": 0.0}, "threshold_shift_V": 0.924, "largest_force_left_eV_per_angstrom": 0.095, "dopants": {"Be": {"effective_coordination_number": 3.2, "oxygen_bond_angstrom": 1.608, "share_of_its_oxygens_on_Si": 0.29, "share_of_its_oxygens_on_Hf": 0.86}, "Ge": {"effective_coordination_number": 3.96, "oxygen_bond_angstrom": 1.76, "share_of_its_oxygens_on_Si": 0.24, "share_of_its_oxygens_on_Hf": 0.62}}, "Si_O_Si_bridges": 43, "oxygens_on_one_Si": 10, "O_O_bonds": 0}, "structure_from_the_learned_potentials": {"cell_angstrom": [10.5, 10.5, 29.0], "elements": "O O Si O O O O O O Si Si O Si Si Si O O O Si O O O Si O O O Si Si O O Si O O O Si O Si O O Si O O O O O Si O Si O Si Si O O Si Si Si O O O O O Si O O O O Si Si O O O O Hf O O Hf Hf O O Hf O O O Hf O O O O O O O O O Hf O O O Hf Hf O O Hf O Hf O O Hf O Hf O Hf O O O Hf O Hf Hf O O O O O Hf Hf O Hf Hf Hf Hf O O O O O O Hf O O O O Hf O O Be O O Ge Ge Ge Be Ge Ge O O O O O O O O O O O O Ge", "tags": "0111101110000010111110111110000101101110001000100110001101101110110101012112212111112221121122221122211112222121211112222211211211111122112222221111111111111111111111", "positions_angstrom": [[4.499, 5.243, 8.174], [1.98, 2.461, 9.72], [8.561, 5.444, 12.555], [5.039, 0.307, 12.209], [5.694, 8.07, 12.619], [5.368, 9.921, 8.004], [7.271, 2.846, 19.105], [9.844, 0.155, 10.189], [9.175, 5.648, 11.061], [0.792, 3.009, 8.825], [7.914, 2.068, 6.551], [8.447, 5.785, 8.684], [2.76, 0.124, 5.81], [0.438, 2.083, 6.04], [8.63, 6.726, 9.958], [2.792, 8.955, 5.397], [2.541, 6.265, 13.566], [9.582, 7.98, 9.574], [2.345, 7.867, 13.631], [7.337, 7.491, 10.55], [1.175, 8.884, 10.606], [0.823, 3.657, 5.656], [2.679, 8.38, 10.621], [6.408, 0.879, 9.985], [9.466, 8.848, 12.082], [8.406, 1.576, 11.779], [3.133, 2.975, 10.688], [3.788, 9.513, 8.198], [1.086, 4.467, 8.106], [6.609, 2.054, 5.546], [2.963, 7.455, 6.228], [2.857, 6.925, 9.935], [4.731, 3.863, 5.92], [8.589, 3.962, 13.22], [3.985, 5.764, 9.687], [4.02, 1.155, 5.392], [2.115, 4.894, 14.326], [0.791, 8.275, 13.853], [5.199, 6.23, 10.62], [8.201, 5.135, 7.227], [9.337, 1.757, 5.797], [6.716, 5.608, 6.658], [0.38, 1.767, 12.087], [8.079, 3.522, 7.255], [2.84, 0.066, 7.429], [6.01, 0.874, 8.42], [6.986, 5.814, 12.515], [5.057, 2.26, 6.078], [9.622, 5.495, 6.457], [9.764, 1.603, 10.921], [5.545, 1.461, 11.237], [3.342, 8.028, 7.705], [1.396, 0.926, 5.35], [5.08, 5.308, 6.645], [1.4, 2.56, 13.01], [9.716, 8.1, 13.492], [7.493, 1.018, 7.741], [4.227, 0.955, 14.804], [2.805, 2.635, 12.221], [1.676, 6.366, 6.244], [3.292, 4.527, 10.422], [6.238, 6.949, 11.62], [9.975, 2.79, 9.799], [4.261, 6.503, 5.847], [3.559, 9.467, 9.806], [8.214, 0.401, 17.467], [0.707, 5.04, 6.594], [10.1, 9.119, 10.606], [0.707, 1.94, 7.622], [4.416, 2.139, 10.316], [5.08, 1.998, 7.691], [6.127, 2.691, 12.15], [9.131, 4.666, 22.111], [2.455, 9.836, 19.947], [1.754, 1.734, 14.383], [3.88, 2.08, 23.216], [7.38, 2.081, 23.218], [3.261, 8.669, 14.678], [5.629, 6.029, 23.592], [2.026, 8.955, 18.199], [2.391, 7.075, 18.707], [5.673, 4.865, 19.967], [8.921, 7.334, 19.305], [9.363, 9.074, 18.105], [0.376, 8.803, 21.835], [9.132, 3.224, 23.64], [3.879, 8.802, 21.832], [3.94, 4.817, 17.929], [7.762, 8.228, 17.241], [3.884, 6.081, 21.633], [8.839, 9.962, 19.899], [0.459, 8.495, 19.313], [7.374, 8.801, 21.834], [9.124, 9.915, 22.118], [7.378, 6.082, 21.633], [9.125, 0.781, 23.591], [0.571, 2.851, 17.478], [0.283, 6.484, 19.577], [5.627, 9.919, 22.121], [7.384, 3.552, 21.825], [2.129, 3.222, 23.634], [2.381, 3.444, 18.401], [0.068, 5.229, 18.002], [5.743, 3.637, 17.98], [9.169, 4.925, 20.05], [0.38, 6.083, 21.631], [5.632, 4.669, 22.11], [5.628, 0.784, 23.597], [0.376, 7.326, 23.221], [0.655, 10.233, 17.355], [3.878, 7.327, 23.221], [3.696, 10.266, 17.679], [9.124, 8.47, 23.645], [8.37, 3.084, 16.733], [9.214, 3.566, 18.486], [0.992, 4.08, 13.42], [7.162, 6.434, 19.559], [0.378, 2.079, 23.215], [2.127, 6.027, 23.587], [3.882, 3.551, 21.823], [2.128, 0.78, 23.588], [0.376, 0.832, 21.632], [5.467, 7.387, 19.296], [7.516, 0.901, 19.439], [7.374, 7.326, 23.222], [1.387, 5.398, 15.703], [0.88, 1.36, 16.225], [2.127, 9.914, 22.116], [4.822, 9.526, 13.666], [3.97, 6.088, 19.479], [5.702, 0.036, 19.914], [1.892, 1.916, 19.654], [4.194, 2.609, 18.98], [9.715, 1.168, 15.285], [3.886, 0.832, 21.634], [2.128, 8.47, 23.644], [3.84, 0.765, 19.587], [2.081, 4.826, 19.947], [7.375, 0.832, 21.635], [0.38, 3.552, 21.821], [5.625, 8.473, 23.65], [2.132, 4.666, 22.11], [9.128, 6.029, 23.59], [5.63, 3.226, 23.636], [3.224, 2.352, 14.875], [9.594, 1.986, 19.612], [5.831, 1.622, 17.22], [4.4, 0.943, 16.521], [7.266, 5.355, 16.104], [10.474, 6.073, 16.425], [0.462, 1.615, 20.213], [7.294, 8.321, 15.571], [8.16, 1.523, 16.012], [9.433, 6.512, 13.408], [6.572, 6.746, 15.306], [8.757, 8.707, 14.646], [7.328, 5.25, 17.931], [6.112, 9.529, 15.199], [3.285, 3.872, 14.656], [8.979, 5.515, 15.743], [3.025, 8.445, 12.226], [6.041, 4.15, 16.031], [7.207, 1.68, 14.528], [2.957, 2.114, 16.645], [0.163, 7.728, 16.904], [7.618, 2.51, 13.029]]}, "structure_after_r2SCAN": {"cell_angstrom": [10.5, 10.5, 29.0], "elements": "O O Si O O O O O O Si Si O Si Si Si O O O Si O O O Si O O O Si Si O O Si O O O Si O Si O O Si O O O O O Si O Si O Si Si O O Si Si Si O O O O O Si O O O O Si Si O O O O Hf O O Hf Hf O O Hf O O O Hf O O O O O O O O O Hf O O O Hf Hf O O Hf O Hf O O Hf O Hf O Hf O O O Hf O Hf Hf O O O O O Hf Hf O Hf Hf Hf Hf O O O O O O Hf O O O O Hf O O Be O O Ge Ge Ge Be Ge Ge O O O O O O O O O O O O Ge", "tags": "0111101110000010111110111110000101101110001000100110001101101110110101012112212111112221121122221122211112222121211112222211211211111122112222221111111111111111111111", "positions_angstrom": [[4.499, 5.243, 8.174], [2.05, 2.5, 9.666], [8.716, 5.402, 12.505], [5.181, 0.24, 12.212], [5.888, 7.982, 12.658], [5.368, 9.921, 8.004], [7.761, 2.759, 19.143], [10.072, 0.127, 10.219], [9.345, 5.649, 11.022], [0.792, 3.009, 8.825], [7.914, 2.068, 6.551], [8.447, 5.785, 8.684], [2.76, 0.124, 5.81], [0.438, 2.083, 6.04], [8.751, 6.72, 9.936], [2.792, 8.955, 5.397], [2.848, 6.187, 13.506], [9.697, 7.98, 9.552], [2.602, 7.783, 13.607], [7.48, 7.475, 10.58], [1.29, 8.751, 10.715], [0.823, 3.657, 5.656], [2.817, 8.361, 10.649], [6.467, 0.846, 9.974], [9.609, 8.82, 12.1], [8.513, 1.478, 11.765], [3.21, 2.953, 10.653], [3.788, 9.513, 8.198], [1.086, 4.467, 8.106], [6.609, 2.054, 5.546], [2.963, 7.455, 6.228], [3.008, 6.92, 9.961], [4.731, 3.863, 5.92], [8.792, 3.905, 13.142], [4.094, 5.735, 9.71], [4.02, 1.155, 5.392], [2.476, 4.822, 14.305], [1.028, 8.116, 13.794], [5.346, 6.186, 10.599], [8.201, 5.135, 7.227], [9.337, 1.757, 5.797], [6.716, 5.608, 6.658], [0.454, 1.77, 12.196], [8.079, 3.522, 7.255], [2.84, 0.066, 7.429], [6.01, 0.874, 8.42], [7.13, 5.706, 12.462], [5.057, 2.26, 6.078], [9.622, 5.495, 6.457], [9.903, 1.555, 10.968], [5.648, 1.426, 11.25], [3.342, 8.028, 7.705], [1.396, 0.926, 5.35], [5.08, 5.308, 6.645], [1.563, 2.515, 13.057], [9.933, 8.045, 13.477], [7.493, 1.018, 7.741], [4.522, 0.875, 14.78], [2.895, 2.558, 12.173], [1.676, 6.366, 6.244], [3.401, 4.514, 10.472], [6.386, 6.875, 11.616], [10.042, 2.767, 9.862], [4.261, 6.503, 5.847], [3.583, 9.499, 9.806], [8.631, 0.336, 17.555], [0.707, 5.04, 6.594], [10.241, 9.074, 10.624], [0.707, 1.94, 7.622], [4.516, 2.127, 10.337], [5.08, 1.998, 7.691], [6.263, 2.628, 12.189], [9.694, 4.588, 22.144], [2.998, 9.756, 19.977], [2.028, 1.679, 14.4], [4.442, 2.001, 23.249], [7.942, 2.002, 23.251], [3.502, 8.58, 14.683], [6.192, 5.95, 23.624], [2.521, 8.892, 18.225], [2.922, 7.011, 18.743], [6.207, 4.78, 20.0], [9.444, 7.259, 19.303], [9.846, 9.006, 18.122], [0.938, 8.724, 21.868], [9.695, 3.145, 23.673], [4.442, 8.723, 21.865], [4.474, 4.72, 17.96], [8.213, 8.199, 17.263], [4.446, 6.002, 21.666], [9.417, 9.892, 19.949], [0.977, 8.415, 19.329], [7.937, 8.722, 21.866], [9.687, 9.836, 22.151], [7.94, 6.003, 21.666], [9.688, 0.702, 23.624], [1.027, 2.794, 17.54], [0.821, 6.415, 19.602], [6.19, 9.84, 22.154], [7.947, 3.473, 21.858], [2.691, 3.143, 23.667], [2.902, 3.343, 18.407], [0.564, 5.187, 18.026], [6.29, 3.56, 17.942], [9.701, 4.856, 20.085], [0.943, 6.004, 21.664], [6.195, 4.59, 22.142], [6.191, 0.705, 23.63], [0.939, 7.247, 23.254], [1.134, 10.168, 17.392], [4.441, 7.248, 23.254], [4.214, 10.222, 17.687], [9.686, 8.391, 23.678], [8.756, 3.018, 16.808], [9.709, 3.505, 18.507], [1.24, 4.04, 13.523], [7.698, 6.347, 19.595], [0.941, 2.0, 23.248], [2.69, 5.948, 23.62], [4.445, 3.472, 21.856], [2.691, 0.701, 23.621], [0.938, 0.753, 21.665], [6.002, 7.298, 19.354], [8.084, 0.841, 19.522], [7.937, 7.247, 23.255], [1.883, 5.35, 15.742], [1.223, 1.303, 16.256], [2.69, 9.835, 22.149], [5.069, 9.46, 13.684], [4.502, 5.999, 19.5], [6.251, -0.034, 19.956], [2.435, 1.849, 19.694], [4.741, 2.466, 18.884], [10.021, 1.114, 15.422], [4.448, 0.753, 21.667], [2.69, 8.391, 23.677], [4.393, 0.669, 19.61], [2.642, 4.739, 19.978], [7.938, 0.753, 21.668], [0.943, 3.473, 21.854], [6.188, 8.394, 23.683], [2.694, 4.587, 22.142], [9.691, 5.95, 23.622], [6.193, 3.147, 23.669], [3.533, 2.262, 14.82], [10.116, 1.946, 19.684], [6.34, 1.6, 17.02], [4.828, 0.903, 16.482], [7.77, 5.351, 16.109], [10.963, 6.022, 16.446], [1.0, 1.551, 20.251], [7.655, 8.331, 15.619], [8.415, 1.474, 16.079], [9.523, 6.485, 13.399], [7.038, 6.721, 15.328], [9.09, 8.733, 14.676], [7.854, 5.198, 17.946], [6.395, 9.461, 15.23], [3.638, 3.772, 14.569], [9.491, 5.422, 15.76], [3.254, 8.427, 12.228], [6.524, 4.167, 16.026], [7.54, 1.63, 14.538], [3.374, 2.054, 16.641], [0.638, 7.681, 16.911], [7.791, 2.461, 13.014]]}, "run_times": ["melt and quench of 2 cells with the learned potential PET-MAD, 64 runs (166 atoms): 2,776 to 7,722 s each on 4 vCPUs (AMD EPYC, Intel Xeon).", "r²SCAN relaxation, 128 runs (166 atoms): 108 to 814 s each on 16 vCPUs (AMD EPYC, Intel Xeon).", "HSE06 single point, 4 runs (166 atoms): 473 to 689 s each on 16 vCPUs (AMD EPYC)."]}